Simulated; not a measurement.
{"formula": "Ni2Mn3Cr(PO4)6", "space_group": "P1", "property": "relaxed structure and formation energy", "method": {"name": "r²SCAN+U (U = 2.4 eV on Ni, 1.7 eV on Mn and 1 eV on Cr)", "program": "dft", "known_error": "On oxides and halides with a U in our tests, it missed measured formation enthalpies by 0.03 eV per atom and volumes by 1% on average. Its competing phases and elements may have used any of our builds. Put on one zero, their energies agreed within 0.13 meV per atom in nine of ten, but about one magnetic run in fifty ended in another state."}, "notes": ["A learned potential took the relaxation's first steps, and DFT finished it. No distortion of lower symmetry was looked for, except any that an order of spins or orbitals brings, so the crystal may be unstable against one.", "The hull is built from a list of measured and predicted phases of these elements, in the same method. Most of those were relaxed by a learned potential and then loosely by DFT, which in a few left the potential's cell as it was.", "The energies of the metals with a U, and of O₂, F₂ and Cl₂, each have a shift that is fitted to measured formation enthalpies.", "A label such as Ni1 counts that element's sites, in the structure's order.", "The formation energy is relative to Ni's fitted energy, Mn's fitted energy, Cr's fitted energy, black P (measured enthalpies usually start from red P or else from white P, which lies higher) and O₂'s fitted energy.", "In our tests on oxides, the gap in r²SCAN with a U missed measured ones by 0.5 eV on average, and was about as often too wide as too narrow.", "r²SCAN+U can choose the wrong magnetic order, or give one to a crystal that really has none.", "With a U, an order of the d orbitals can distort a crystal far more than it really does."], "caution": "Some of these results are doubtful; see the notes after them.", "structure": {"cell": {"a": 8.271, "b": 8.301, "c": 8.386, "alpha": 60.45, "beta": 61.02, "gamma": 61.19}, "sites": [["Ni", "1a", 0, 0, 0], ["Ni", "1a", 0.4994, 0.4993, 0.5037], ["Mn", "1a", 0.1351, 0.1425, 0.1471], ["Mn", "1a", 0.6396, 0.6427, 0.6433], ["Mn", "1a", 0.856, 0.8583, 0.8624], ["Cr", "1a", 0.3587, 0.3599, 0.3629], ["P", "1a", 0.0389, 0.751, 0.4663], ["P", "1a", 0.2481, 0.5422, 0.9614], ["P", "1a", 0.4592, 0.0369, 0.7501], ["P", "1a", 0.5413, 0.9569, 0.2513], ["P", "1a", 0.7475, 0.4609, 0.0409], ["P", "1a", 0.9505, 0.2511, 0.5499], ["O", "1a", 0.0472, 0.9178, 0.2666], ["O", "1a", 0.0815, 0.7437, 0.9423], ["O", "1a", 0.1134, 0.3098, 0.5149], ["O", "1a", 0.1919, 0.3776, 0.9928], ["O", "1a", 0.2399, 0.5915, 0.4498], ["O", "1a", 0.2607, 0.0417, 0.9069], ["O", "1a", 0.3066, 0.5115, 0.1202], ["O", "1a", 0.3808, 0.9831, 0.1949], ["O", "1a", 0.4087, 0.5673, 0.7575], ["O", "1a", 0.4494, 0.2399, 0.5902], ["O", "1a", 0.51, 0.119, 0.3062], ["O", "1a", 0.5099, 0.8839, 0.6683], ["O", "1a", 0.5642, 0.7521, 0.4167], ["O", "1a", 0.5887, 0.4483, 0.2407], ["O", "1a", 0.6166, 0.9924, 0.8259], ["O", "1a", 0.6724, 0.5096, 0.8835], ["O", "1a", 0.7443, 0.9362, 0.0869], ["O", "1a", 0.7462, 0.4137, 0.5771], ["O", "1a", 0.8237, 0.6167, 0.9995], ["O", "1a", 0.8817, 0.6779, 0.5049], ["O", "1a", 0.909, 0.2613, 0.0488], ["O", "1a", 0.9348, 0.0833, 0.7523], ["O", "1a", 0.9699, 0.1958, 0.3953], ["O", "1a", 0.997, 0.8183, 0.6256]], "relaxed_in": "r²SCAN+U (U = 2.4 eV on Ni, 1.7 eV on Mn and 1 eV on Cr)", "before_relaxation": {"source": "a calculated one from the Materials Project", "space_group": "R3", "cell": {"a": 8.528, "c": 20.543}, "sites": [["Ni", "3a", 0, 0, 0], ["Ni", "3a", 0, 0, 0.4993], ["Mn", "3a", 0, 0, 0.1414], ["Mn", "3a", 0, 0, 0.6412], ["Mn", "3a", 0, 0, 0.8579], ["Cr", "3a", 0, 0, 0.359], ["P", "9b", 0.0001, 0.2926, 0.249], ["P", "9b", 0.0429, 0.667, 0.4167], ["O", "9b", 0, 0.1977, 0.3111], ["O", "9b", 0.0025, 0.199, 0.1862], ["O", "9b", 0.0015, 0.8048, 0.6871], ["O", "9b", 0.0016, 0.8087, 0.8123], ["O", "9b", 0.0203, 0.8358, 0.4248], ["O", "9b", 0.0207, 0.1804, 0.9228], ["O", "9b", 0.168, 0.4865, 0.2413], ["O", "9b", 0.171, 0.6883, 0.7422]]}}, "values": {"formation_energy_eV_per_atom": -2.193, "energy_above_hull_meV_per_atom": 30, "band_gap_eV": 0.74, "gap_is_direct": false, "least_direct_gap_eV": 0.79, "density_g_per_cm3": 3.62, "volume_Å3_per_atom": 11.53, "magnetic_order": "ferrimagnetic", "kind_of_order_is_decided_in_this_method": true, "net_moment_μB_per_formula_unit": 1.0, "dimensions_of_bonding": 3, "is_polar": true, "nearest_neighbours_Å": {"P–O": 1.49, "Mn–O": 1.83, "Cr–O": 1.92, "Ni–O": 2.05}, "neighbours": {"Ni1 and Ni2": "6 O at 2.05 to 2.17 Å", "Mn1": "6 O at 1.87 to 2.15 Å [MnO₆ octahedron, uneven bonds, angles 78 to 101°]", "Mn2 and Mn3": "6 O at 1.83 to 1.94 Å [MnO₆ octahedron, angles 79 to 97°]", "Cr": "6 O at 1.92 to 2.01 Å [CrO₆ octahedron, angles 80 to 98°]", "P1, P2, P3, P4, P5 and P6": "4 O at 1.49 to 1.57 Å", "O1, O2, O6, O9, O13, O17 and O21": "1 P at 1.52 to 1.57 Å, 1 Mn at 1.92 to 2.15 Å and 1 Ni at 2.05 to 2.17 Å", "O3, O7 and O11": "1 P at 1.50 Å and 1 Cr at 1.92 to 1.93 Å (P–O–Cr 153 to 154°)", "O4, O8, O12, O15, O16, O19, O20, O23 and O24": "1 P at 1.49 to 1.53 Å and 1 Mn at 1.83 to 1.99 Å (P–O–Mn 148 to 155°)", "O5, O10 and O14": "1 P at 1.54 to 1.55 Å, 1 Cr at 1.98 to 2.01 Å and 1 Ni at 2.09 to 2.15 Å", "O18 and O22": "1 P at 1.57 Å, 1 Mn at 1.91 Å and 1 Ni at 2.10 to 2.11 Å"}, "shortest_distances_of_other_pairs_Å": {"Ni–Cr": 2.84, "Ni–Mn": 2.85}, "lowest_mixture_of_other_formulas": [{"formula": "MnPO4", "space_group": "P2_1/c", "share_of_atoms": 0.5, "formation_energy_eV_per_atom": -2.34, "structure_is_by_analogy": true}, {"formula": "Ni2P2O7", "space_group": "P2_1/c", "share_of_atoms": 0.306, "formation_energy_eV_per_atom": -2.1, "structure_is_from": "the Materials Project"}, {"formula": "CrPO4", "space_group": "Imma", "share_of_atoms": 0.167, "formation_energy_eV_per_atom": -2.47, "structure_is_from": "the Materials Project"}, {"formula": "O2", "share_of_atoms": 0.028}], "energy_above_that_mixture_meV_per_atom": 30}, "notes_on_the_results": {"notes": ["The crystal's relaxation began in space group R3 with 36 atoms in the primitive cell, and didn't keep that symmetry.", "Through its 6 O, Ni1 shares faces with 2 Mn, and corners with 6 P. Through its 6 O, Ni2 shares faces with 1 Mn and 1 Cr, and corners with 6 P. Through its 6 O, each Mn shares a face with 1 Ni, and corners with 6 P. Through its 6 O, Cr shares a face with 1 Ni, and corners with 6 P. Through its 4 O, each P shares corners with 2 Ni, 3 Mn and 1 Cr.", "No other structure of this formula was found to lie lower.", "Occupations of the d shells' natural orbitals, out of 1 for each spin, with U = 1 eV on Cr and 1.7 eV on Mn and 2.4 eV on Ni: Ni1, majority 1.00 × 4, 0.99 and minority 1.00 × 2, 0.99, 0.11, 0.10; Ni2, majority 1.00 × 3, 0.99 × 2 and minority 1.00 × 2, 0.99, 0.11, 0.10; Mn1, majority 1.00, 0.99 × 2, 0.97, 0.39 and minority 0.22, 0.15, 0.08, 0.07, 0.06; Mn2, majority 0.99 × 3, 0.47, 0.45 and minority 0.29 × 2, 0.15 × 2, 0.12. Other sites are left out.", "The electrons with a U may settle in several states, and this is the lowest that a search found in this cell. The orbitals with a U have less symmetry than the starting structure, and the atoms were free to follow.", "The band gap is indirect, from the zone-boundary point k = (0.5, 0.5, 0.5) to Γ. Both edges of the gap belong to the majority spin. The least direct gap within one spin lies at a point near k = (−0.01, 0.31, 0.3). Here k is in the reciprocal axes of the conventional cell."]}, "run_times": {"relaxation_and_ground_state": ["The learned potential PET-OMat, first guess at the structure, which DFT may not use (36 atoms): 10 s on 4 vCPUs (AMD EPYC).", "r²SCAN+U single point (36 atoms, 3×3×3 k-mesh, spin-polarised): 34 s on 16 vCPUs (AMD EPYC).", "r²SCAN+U search for the lowest filling of the orbitals, 3 runs (36 atoms, spin-polarised, light settings): from 50 s (8 k-points) to 18 min (9 k-points) on 4 vCPUs (AMD EPYC), summing to 24 min.", "r²SCAN+U single point, 65 runs (spin-polarised): from 22 s (36 atoms, 3×3×3 k-mesh, light settings) to 3.9 min (72 atoms, 60 k-points) on 16 vCPUs, summing to 52 min.", "r²SCAN+U relaxation, 9 runs (spin-polarised): from 1.8 min (72 atoms, 12 k-points, 7 steps) to 5.7 min (36 atoms, 98 k-points, 11 steps) on 16 vCPUs (AMD EPYC), summing to 35 min.", "r²SCAN+U single point with band energies, 3 runs (36 atoms, 120 k-points, spin-polarised): from 1.7 min (bands at 15 k-points) to 4.2 min (bands at 231 k-points) on 16 vCPUs (AMD EPYC), summing to 7.8 min.", "Together these used 27 vCPU-hours."]}}